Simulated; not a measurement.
{"formula": "U(BH4)3", "space_group": "Fm-3c", "property": "Bader charges", "method": {"name": "r²SCAN, with Bader's analysis of the density", "program": "our DFT code", "known_error": "In our tests on over 100 crystals, our DFT code's and VASP's mean charges of an element differed by 0.01 e in the median, and by about 0.3 e at most, in perchlorates, where our DFT code's match a calculation with all the electrons."}, "notes": ["A Bader charge is not an oxidation state: in a salt it's usually smaller, and in an alloy it also counts how the atoms share the space.", "Our own script averages the atoms' charges, and gives any maximum of the density on a bond between two like atoms of a non-metal or metalloid to those atoms.", "The values leave out spin–orbit coupling.", "The remaining notes are on the crystal's structure and ground state.", "A partly filled 5f shell has several states in r²SCAN, and a calculation can end in one that is up to 0.1 eV per atom above the lowest, with another gap and another ranking of the magnetic orders.", "The ground state's moments on uranium are the spins alone, without the orbital moments that spin–orbit coupling brings. The real moments on uranium, and their order, may be quite different, or they may vanish.", "r²SCAN puts the filled 5f levels of uranium too high and the empty ones too low, so the real gap may be much wider than r²SCAN's.", "With spin–orbit coupling a gap in r²SCAN is usually too narrow, so it needn't be nearer the real one than the gap without.", "r²SCAN can choose the wrong magnetic order, or give one to a crystal that really has none."], "structure": {"cell": {"a": 11.362}, "sites": [["U", "8b", 0, 0, 0], ["B", "24c", 0.25, 0, 0], ["H", "96i", 0, 0.0898, 0.1897]], "relaxed_in": "r²SCAN", "starting_structure": "a calculated one from the Alexandria database"}, "values": {"mean_charges_e": {"U": 2.08, "B": 1.8, "H": -0.62}, "mean_basin_volumes_Å3": {"U": 19.6, "B": 3.5, "H": 9.8}}, "ground_state": {"method": "r²SCAN", "program": "our DFT code", "energy_above_hull_meV_per_atom": 0, "magnetic_order": "ferromagnetic"}, "notes_on_the_results": {"notes": ["The basins leave out 20% of the cell, where the density is under 0.001 electrons per bohr³.", "The remaining notes are on the crystal's structure and ground state.", "The crystal's relaxation began in space group R-3c with 32 atoms in the primitive cell, and ended within 0.03 Å of the higher symmetry of space group Fm-3c."]}, "run_times": {"this_property": ["Our DFT code, r²SCAN single point with Bader charges (32 atoms, 128 k-points, spin-polarised): 27 s on 16 vCPUs (Intel Xeon)."]}}